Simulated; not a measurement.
{"formula": "Ag2In2TeS3", "space_group": "C2", "property": "lattice thermal conductivity", "of": {"temperature_K": 300}, "method": {"name": "the phonons' Boltzmann equation with three-phonon, four-phonon and isotope scattering, and wave-like tunnelling between branches, on forces from r²SCAN+rVV10", "program": "The DFT code, phono3py 4.13 and FourPhonon 1.3, with our own scripts for the force constants", "known_error": "In our test of r²SCAN near 300 K on 7 crystals with such strongly damped phonons, it was typically a factor of 1.4 from the measured value, and mostly too low."}, "notes": ["Te and S are ordered here on sites with like surroundings, over which a real sample may mix them at random. The conductivity is the ordered model's. Scattering by disorder is left out, so the disordered alloy's may be several times lower, above all where it mixes unlike masses.", "The conductivity is a mean over directions, for the perfect lattice as it is at 0 K, whether or not that survives to this temperature.", "The force constants were fitted to the forces in 178 randomly displaced supercells, with Born charges found by perturbation theory with r²SCAN.", "The strongest bonds set the cubic forces' share, which says little of a loosely held atom.", "The carriers' medians are weighted by the heat that each mode carries, and that of the free path needn't be the product of the other two. These medians follow whichever modes still carry the heat, so more scattering can raise them.", "Branches are counted from the lowest at each wavevector.", "The phonons' mesh has 1,430 wavevectors, and a listed mode's share of the heat is that of all its equivalent wavevectors together. The modes nearest Γ also stand for the longer waves that the mesh misses, so their shares, and those of the lowest frequencies, depend on the mesh. The four-phonon rates are sampled at random, so the lifetime and share of a mode that is scattered mostly that way can be far off.", "Tunnelling between branches is in the conductivity, and is left out of the shares of the heat and of the medians.", "The grains' walls are taken to scatter every phonon. The values by axis within one grain have the bulk crystal's tunnelling.", "Wavevectors q are in the reciprocal axes of the conventional cell.", "The values leave out spin–orbit coupling.", "The remaining notes are on the crystal's structure and ground state.", "r²SCAN+rVV10 puts Cu's and Ag's filled d levels too high, so such a compound's gap is typically 0.6 to 1.1 eV too narrow, and can close."], "caution": "Some of these results are doubtful; see the notes after them.", "structure": {"cell": {"a": 13.012, "b": 5.93, "c": 6.091, "beta": 116.75}, "sites": [["Ag", "4c", 0.1423, 0, 0.8636], ["In", "4c", 0.1276, 0.4635, 0.3885], ["Te", "2a", 0, 0.7439, 0], ["S", "2b", 0, 0.2295, 0.5], ["S", "4c", 0.2488, 0.2185, 0.2667]], "relaxed_in": "r²SCAN+rVV10", "starting_structure": "a calculated one, made by putting other elements into a structure from the Materials Project or the Crystallography Open Database and relaxing it with the learned potential PET-OMat"}, "values": {"conductivity_W_per_m_K": 0.58, "conductivity_by_axis_W_per_m_K": {"a": 0.68, "b": 0.49, "c": 0.65}, "principal_conductivities_W_per_m_K": [0.49, 0.54, 0.71], "isotopically_pure_conductivity_W_per_m_K": 0.58, "conductivity_in_100_nm_grains_W_per_m_K": 0.49, "conductivity_by_axis_within_one_100_nm_grain_W_per_m_K": {"a": 0.57, "b": 0.44, "c": 0.52}, "frequency_below_which_heat_is_carried_in_100_nm_grains_cm-1": {"50%": 34, "90%": 90}, "percent_of_heat_by_the_lowest_three_branches_in_100_nm_grains": 50, "lattice_thermal_diffusivity_mm2_per_s": 0.39, "isochoric_heat_capacity_MJ_per_m3_K": 1.48, "heat_carriers": {"median_free_path_nm": 5.2, "median_speed_km_per_s": 1.4, "median_lifetime_ps": 4.8, "percent_of_heat_capacity_that_carries_half_the_heat": 1.5}, "frequency_below_which_heat_is_carried_cm-1": {"50%": 28, "90%": 85}, "percent_of_heat_by_frequency_cm-1": {"0 to 20": 39, "20 to 40": 28, "40 to 60": 15, "60 to 80": 7, "80 to 100": 5, "100 to 120": 3, "over 120": 5}, "percent_of_heat_by_branch": {"1": 28, "2": 21, "3": 9, "4": 7, "5": 7, "6": 5, "7 to 24": 23}, "modes_that_carry_the_most_heat": [{"branch": 1, "at": "q = (0, 0, 1/11)", "equivalent_wavevectors": 2, "frequency_cm-1": 8, "speed_km_per_s": 2.0, "lifetime_ps": 100, "percent_of_heat": 4.8}, {"branch": 2, "at": "q = (0, 1/13, 1/11)", "equivalent_wavevectors": 4, "frequency_cm-1": 12, "speed_km_per_s": 2.3, "lifetime_ps": 40, "percent_of_heat": 3.8}, {"branch": 1, "at": "q = (1/5, 0, −1/11)", "equivalent_wavevectors": 2, "frequency_cm-1": 8, "speed_km_per_s": 1.7, "lifetime_ps": 99, "percent_of_heat": 3.3}, {"branch": 1, "at": "q = (1/5, 1/13, 0)", "equivalent_wavevectors": 4, "frequency_cm-1": 8, "speed_km_per_s": 1.4, "lifetime_ps": 63, "percent_of_heat": 2.3}, {"branch": 1, "at": "q = (1/5, 1/13, −1/11)", "equivalent_wavevectors": 4, "frequency_cm-1": 9, "speed_km_per_s": 1.5, "lifetime_ps": 36, "percent_of_heat": 1.6}, {"branch": 2, "at": "q = (1/5, 0, −1/11)", "equivalent_wavevectors": 2, "frequency_cm-1": 12, "speed_km_per_s": 2.0, "lifetime_ps": 31, "percent_of_heat": 1.5}, {"branch": 2, "at": "q = (0, 1/13, 0)", "equivalent_wavevectors": 2, "frequency_cm-1": 9, "speed_km_per_s": 1.8, "lifetime_ps": 51, "percent_of_heat": 1.4}, {"branch": 1, "at": "q = (0, 1/13, 1/11)", "equivalent_wavevectors": 4, "frequency_cm-1": 9, "speed_km_per_s": 1.3, "lifetime_ps": 40, "percent_of_heat": 1.2}], "heat_capacity_weighted_anharmonic_linewidth_percent_of_frequency": 4.9, "that_linewidth_without_four_phonon_scattering_percent": 3.3, "cubic_forces_at_classical_thermal_displacements_percent_of_harmonic": 24, "four_phonon_percent_of_heat_carrying_phonons_scattering": 33, "tunnelling_percent_of_conductivity": 18}, "ground_state": {"method": "r²SCAN+rVV10", "program": "dft", "energy_above_hull_meV_per_atom": 43, "magnetic_order": "none"}, "notes_on_the_results": {"notes": ["The direction of the lowest principal value lies along b.", "The conductivity would be 52% higher without four-phonon scattering, and 1% lower in the relaxation-time approximation.", "Our own correction for the longest sound waves, which phono3py's mesh samples poorly, gives 10% of the conductivity.", "Tunnelling isn't calculated again for the mean values without four-phonon scattering, with one isotope of each element and in grains, but is held at 0.10 W/(m K).", "By the fitted force constants, the lowest optical mode at Γ is 21 cm⁻¹, with 70% of its kinetic energy on Ag, 11% on In and 11% on Te; and the lowest mode of the waves that double the cell, at the zone-boundary point q = (1, 0, 0), is 20 cm⁻¹, with 74% of its kinetic energy on Ag and 21% on Te. Under 40 cm⁻¹ the fit can be off by tens of cm⁻¹, and can hide a weak instability.", "At 300 K its phonons are strongly damped. Heat then also shifts their frequencies, which is left out, and can change the value by a third or more.", "A separate calculation of its harmonic spectrum, by frozen waves, found no imaginary mode at its own wavevectors."]}, "run_times": {"this_property": ["Drawing of randomly displaced supercells: 1 s on 4 vCPUs (Intel Xeon).", "r²SCAN+rVV10 single point, 144 runs: from 7 s (40 atoms, 6 k-points) to 20 s (40 atoms, 16 k-points) on 16 vCPUs, summing to 28 min.", "r²SCAN+rVV10 single point, 38 runs (24 atoms): from 14 s (9 k-points) to 28 s (12 k-points) on 4 vCPUs (AMD EPYC), summing to 12 min.", "r²SCAN DFPT permittivity and Born charges with their ground state (8 atoms, 200 k-points, further k-points of its own for the field's response): 75 s on 16 vCPUs (AMD EPYC).", "phono3py and FourPhonon, phonon Boltzmann transport with three-phonon scattering and randomly sampled four-phonon processes, after a fit of force constants to given forces (8 atoms, 1,430 three-phonon q-points): 6.0 min on 16 vCPUs (AMD EPYC).", "Together these used 10 vCPU-hours."]}}